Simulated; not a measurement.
{"material": "Ir(001) on LaInO₃(100) (orthorhombic perovskite structure)", "family": "metal films on oxides and halides", "design": {"metal": "Ir(001)", "substrate": "LaInO3(100)"}, "interface": "Ir(001) on LaInO₃(100) (orthorhombic perovskite structure)", "metal_structure": "fcc", "model": "A clean film on a clean face, at 0 K. It is strained to a common cell with at least six of its atoms to a layer, and never to a smaller one or a multiple of that, even where the two lattices match, so it usually meets the face at many different sites. The work of adhesion is the work to part them, or twice the metal's surface energy if that is less. The contact angle follows from it by the Young–Dupré equation.", "method": "r²SCAN+rVV10 with PAW at 450 eV, in the DFT code. The learned potential PET-MAD searched for the face's reconstruction and the film's placing, and DFT relaxed the lowest that it found, with the ceramic's lower half held and the film's outer layers rigid. There is no dipole correction. Each material's crystal and surface energy, and an insulator's band edges, were calculated once beforehand, and aren't among this design's timed runs.", "check_against_measurements": {"summary": "The work of adhesion was compared with published wetting, mostly read at second hand (Harding 1970, Ogino 1973, Li 1992, Gladkikh 2015, and others). Nearly all is of liquid drops, whose works were divided by 0.78, the median ratio of the liquids' measured tensions to the calculated surface energies. On 46 pairs, changes were 0.73 J/m² off, against 0.84 for predicting none, but changes of substrate alone were no better than predicting none, and Fe, Co and Ni on silica came out about 1 J/m² too low. So the least change is supported only for a change of metal. A single contact angle, fitted to all pairs, does better, at 0.60. Pairs that reacted in the laboratory were left out, though some are allowed here, such as Ti on MgO. The angle was not scored, and the height and the barrier are unchecked. Three pairs that were found later, on Y₂O₃ and BaTiO₃, were missed by 0.4 to 0.6 J/m², and leave those figures nearly as they are. Only 16 of the listed crystals were compared, so the rest are unchecked, as are films of Sb, Bi and compounds.", "properties": {"work of adhesion": {"bar": "missed, with an error in a change of 0.73 J/m² where at most 0.45 was allowed, and 73% of signs right where 80% were needed", "least_change_taken_as_resolved": "0.8 J/m²"}}, "failed": {"a work of adhesion's change between two substrates": "an error in a change of 0.68 J/m², against a bar of 0.45 and 0.60 for predicting no change"}}, "known_limit": "The work to part is the strained film's, while the metal's surface energy is the unstrained one. The contact angle, the cap on the work of adhesion and any interface energy therefore mix the two, and may be biased where the strain changes the film's area by over 5%, as it does in this cell. The size of that bias wasn't calculated.", "caution": "Some of these results are doubtful; see the notes after them.", "work_of_adhesion_J_per_m2": 2.43, "work_to_part_J_per_m2": 2.43, "work_to_part_before_sides_relax_J_per_m2": 3.34, "work_to_part_by_PET_MAD_J_per_m2": 1.69, "given_back_as_sides_relax_J_per_m2": {"film": 0.08, "ceramic": 0.84}, "contact_angle_degrees": 108, "metal_surface_energy_J_per_m2": 3.55, "ceramic_surface_energy_mean_of_both_faces_J_per_m2": 1.37, "first_layer_above_highest_ceramic_atom_angstrom": 1.54, "first_layer_to_nearest_ceramic_atom": {"Ir–O": {"least_angstrom": 2.0, "mean_angstrom": 2.54, "film_atoms": 6, "film_atoms_near_the_least": 4, "near_means_within_angstrom": 0.35}, "Ir–La": {"least_angstrom": 3.05, "mean_angstrom": 3.42, "film_atoms": 6, "film_atoms_near_the_least": 3, "near_means_within_angstrom": 0.35}, "Ir–In": {"least_angstrom": 2.74, "mean_angstrom": 3.17, "film_atoms": 6, "film_atoms_near_the_least": 2, "near_means_within_angstrom": 0.35}}, "in_the_top_angstrom_of_a_cell_of_the_bare_face": "3 O, 1 La and 2 In", "area_angstrom2": 47.0, "film_principal_strains": [0.0544, 0.0105], "angle_as_laid_between_film_shortest_in_plane_bond_and_face_shortest_repeat_degrees": 0.0, "k_mesh": [5, 3, 1], "electron_barrier_with_HSE06_edges_eV": 1.7, "ceramic_HSE06_gap_on_its_mesh_eV": 4.39, "barrier_range_over_the_middle_atoms_eV": 0.37, "barrier_definition": "The bulk's HSE06 conduction edge, lined up on the electrostatic potential at the slab's middle atoms, less the slab's r²SCAN+rVV10 Fermi level. The range is the span of those atoms' line-ups. That span is between single sites of a thin, relaxed slab, and isn't the mean's error. In 173 test designs the innermost atoms alone moved the mean by at most about 0.25 eV.", "bulk_HSE06_and_r2SCAN_edges_seconds_on_16_CPUs": 162, "crystals": ["LaInO₃ is indexed in Pnma, with a = 5.934 Å, b = 8.219 Å, c = 5.718 Å, as DFT relaxed it. It started from the Crystallography Open Database's entry 2013696, which PET-MAD relaxed first."], "structure_relaxed_by_PET_MAD": {"cell_angstrom": [[0.0, 5.718, 0.0], [-8.219, 0.0, 0.0], [0.0, 0.0, 29.105]], "elements": ["O", "O", "La", "O", "In", "In", "O", "La", "O", "O", "O", "O", "La", "O", "In", "In", "O", "La", "O", "O", "O", "O", "La", "O", "In", "In", "O", "La", "O", "O", "O", "O", "La", "O", "In", "In", "O", "La", "O", "O", "Ir", "Ir", "Ir", "Ir", "Ir", "Ir", "Ir", "Ir", "Ir", "Ir", "Ir", "Ir", "Ir", "Ir", "Ir", "Ir", "Ir", "Ir", "Ir", "Ir", "Ir", "Ir", "Ir", "Ir"], "positions_angstrom": [[-4.254, 1.949, 5.5], [-8.079, 1.949, 5.5], [-2.056, 2.728, 6.146], [-6.166, 5.07, 6.036], [-8.105, 0.088, 6.436], [-4.227, 0.088, 6.436], [-2.057, 0.398, 6.503], [-6.167, 2.8, 6.546], [-3.632, 4.03, 7.494], [-0.48, 4.03, 7.493], [-4.57, 1.062, 8.282], [-7.757, 1.064, 8.28], [-2.056, 5.594, 8.975], [-6.165, 3.534, 9.017], [-8.184, 2.884, 9.302], [-4.146, 2.883, 9.303], [-2.055, 2.26, 9.425], [-6.165, 0.092, 9.75], [-3.622, 4.599, 10.513], [-0.487, 4.599, 10.513], [-4.579, 1.756, 11.121], [-7.766, 1.772, 11.142], [-2.039, 2.983, 11.969], [-6.17, 5.145, 12.167], [-0.032, 0.018, 12.318], [-4.079, 0.013, 12.298], [-2.058, 0.683, 12.55], [-6.154, 2.777, 12.628], [-3.574, 3.976, 13.506], [-0.552, 4.03, 13.607], [-4.527, 1.233, 14.044], [-7.822, 1.204, 14.089], [-2.062, 5.658, 14.916], [-6.183, 3.493, 14.87], [0.072, 2.858, 15.481], [-4.14, 2.864, 15.423], [-2.005, 2.243, 15.804], [-6.149, 5.781, 15.336], [-3.991, 4.925, 16.052], [-0.334, 4.856, 16.451], [-7.194, 4.867, 18.039], [-4.456, 4.881, 18.01], [-9.958, 4.878, 18.044], [-7.198, 7.734, 17.984], [-4.524, 7.734, 18.005], [-10.0, 7.727, 17.91], [-8.604, 6.374, 19.809], [-5.847, 6.245, 19.817], [-3.095, 6.318, 19.802], [-8.603, 3.378, 19.834], [-5.843, 3.474, 19.806], [-3.094, 3.431, 19.811], [-7.22, 4.867, 21.688], [-4.48, 4.867, 21.688], [-9.96, 4.867, 21.688], [-7.22, 7.726, 21.688], [-4.48, 7.726, 21.688], [-9.96, 7.726, 21.688], [-8.59, 6.296, 23.605], [-5.85, 6.296, 23.605], [-3.11, 6.296, 23.605], [-8.59, 3.437, 23.605], [-5.85, 3.437, 23.605], [-3.11, 3.437, 23.605]]}, "structure_relaxed_by_DFT": {"cell_angstrom": [[0.0, 5.718, 0.0], [-8.219, 0.0, 0.0], [0.0, 0.0, 29.105]], "elements": ["O", "O", "La", "O", "In", "In", "O", "La", "O", "O", "O", "O", "La", "O", "In", "In", "O", "La", "O", "O", "O", "O", "La", "O", "In", "In", "O", "La", "O", "O", "O", "O", "La", "O", "In", "In", "O", "La", "O", "O", "Ir", "Ir", "Ir", "Ir", "Ir", "Ir", "Ir", "Ir", "Ir", "Ir", "Ir", "Ir", "Ir", "Ir", "Ir", "Ir", "Ir", "Ir", "Ir", "Ir", "Ir", "Ir", "Ir", "Ir"], "positions_angstrom": [[-4.254, 1.949, 5.5], [-8.079, 1.949, 5.5], [-2.056, 2.728, 6.146], [-6.166, 5.07, 6.036], [-8.105, 0.088, 6.436], [-4.227, 0.088, 6.436], [-2.057, 0.398, 6.503], [-6.167, 2.8, 6.546], [-3.632, 4.03, 7.494], [-0.48, 4.03, 7.493], [-4.57, 1.062, 8.282], [-7.757, 1.064, 8.28], [-2.056, 5.594, 8.975], [-6.165, 3.534, 9.017], [-8.184, 2.884, 9.302], [-4.146, 2.883, 9.303], [-2.055, 2.26, 9.425], [-6.165, 0.092, 9.75], [-3.622, 4.599, 10.513], [-0.487, 4.599, 10.513], [-4.58, 1.758, 11.121], [-7.77, 1.77, 11.14], [-2.047, 2.985, 11.966], [-6.174, 5.163, 12.188], [-0.046, 0.021, 12.306], [-4.078, 0.016, 12.291], [-2.066, 0.691, 12.541], [-6.162, 2.79, 12.6], [-3.585, 3.988, 13.489], [-0.55, 4.045, 13.588], [-4.534, 1.235, 14.034], [-7.854, 1.211, 14.076], [-2.076, 5.65, 14.893], [-6.194, 3.464, 14.859], [0.059, 2.845, 15.476], [-4.156, 2.849, 15.423], [-2.023, 2.257, 15.75], [-6.17, 5.763, 15.262], [-4.02, 4.917, 16.014], [-0.364, 4.837, 16.434], [-7.176, 4.853, 17.99], [-4.435, 4.868, 17.973], [-9.956, 4.873, 18.012], [-7.189, 7.724, 17.975], [-4.513, 7.718, 18.008], [-9.998, 7.727, 17.86], [-8.6, 6.37, 19.751], [-5.851, 6.226, 19.762], [-3.082, 6.313, 19.746], [-8.606, 3.362, 19.78], [-5.844, 3.476, 19.752], [-3.079, 3.417, 19.762], [-7.214, 4.857, 21.637], [-4.474, 4.857, 21.637], [-9.953, 4.857, 21.637], [-7.214, 7.716, 21.637], [-4.474, 7.716, 21.637], [-9.953, 7.716, 21.637], [-8.583, 6.287, 23.554], [-5.844, 6.287, 23.554], [-3.104, 6.287, 23.554], [-8.583, 3.428, 23.554], [-5.844, 3.428, 23.554], [-3.104, 3.428, 23.554]]}, "notes_on_the_results": {"warnings": ["The ceramic's top, from which the height is taken, is at its highest O, and 0.29 Å above the bare face's. Of the atoms in its outer 1 Å, 2 of 3 O have risen by 0.14 to 0.29 Å, 2 of 2 In have risen by 0.22 to 0.27 Å, 1 of 3 O has sunk by 0.13 Å and 1 of 1 La has sunk by 0.24 Å."]}, "run_times": ["search of a film's placings with PET-MAD (64 atoms): 57 s on 16 vCPUs (AMD EPYC).", "r²SCAN+rVV10 relaxation of a slab, 5 runs (24 to 64 atoms): 23 to 228 s each on 16 vCPUs (AMD EPYC, Intel Xeon).", "r²SCAN+rVV10 levels of a slab (64 atoms): 71 s on 16 vCPUs (Intel Xeon)."]}